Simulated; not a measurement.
{"fragment": "I", "formula": "I", "covered_by": "F*, 20 in the cell, or 14.8 a nm²", "face": "Mo₃Si(110)", "about": "Part of a network of reactions for the thermal atomic layer deposition of Mo3Si on itself. The slab was cut from the crystal at rev-vdW-DF2's lattice (a = 4.891 Å), and is 6.7 Å thick, with its lowest 44% of atoms held and Si outermost. In rev-vdW-DF2 it had the lowest surface energy of 15 endings of 5 low-index faces that aren't polar, each in its smallest cell, at chemical potentials midway between those of the film's equilibria with its two neighbouring solids. In rev-vdW-DF2's tests of this slab with Cl, CO and an adatom, a finer k-mesh than the energies' moved an energy of adsorption by up to 0.008 eV (0.5%), a wider cell (where the site was the same) by 0.005 eV (0.3%), and more held layers by 0.05 eV (3.1%), where the percentages are of those energies' mean size.", "method": "Plane-wave PAW DFT in our DFT code. rev-vdW-DF2 made the structures and vibrations, from starts that learned potentials proposed, and r²SCAN+rVV10, optB88-vdW and RPBE are single points on those structures. optB88-vdW is close kin to rev-vdW-DF2, so their agreement shows little. RPBE has no dispersion, so it binds large fragments too weakly, to the slab and to each other. A star marks what is adsorbed. Energies are electronic, with no zero-point energy unless they say so. PET-MAD ran with D3 dispersion. The slab is Mo48Si24, with its lowest 32 atoms held, in a cell of 1.35 nm² by 22.5 Å, with a dipole correction. Its k-mesh is 2×2 shifted for structures and 3×3 shifted for energies, which are extrapolated from a Gaussian smearing of 0.2 eV. Each energy had a search for lower electronic states. rev-vdW-DF2's also tested for a magnet, and the other methods have spin only where it found one. In a bond or a structure the slab's atoms are marked (s) and the layer's (l), and z is from the slab's highest atom under the layer alone. Atoms count as bonded within 1.22 times the sum of their covalent radii plus 0.1 Å, and hollows of different stacking aren't told apart. Wavenumbers are with the slab held still, so by the reduced mass the stretch of a bond to one of its atoms is too low, by up to about half where that atom is much the lighter. The layer is held still too, so the stretch of a heavy atom's bond to one of its light atoms can be several times too low. The layer's copies are spectators, and whatever the equation names is added to them. Every structure has that same count, which stay whole on the slab but are arranged anew, and its energy is taken against the layer alone, as its own search arranged it, which needn't be the lowest way. What is added can squeeze the spectators into the rest of a small cell, which can cost more than on a wide face at this coverage. Only a metal atom that is added, bare or in a complex, may bond to spectators, and not if one of its ligands is their like. Any other bond to one counts as another species, and so as another step. Whether such a layer would form, or last at a process's temperature, isn't tested here.", "the_layer_alone_in_rev-vdW-DF2": {"copies_by_their_bonds": {"F to 1 Mo and 1 Si": 13, "F to 1 Si": 7}, "it_rebuilds_the_face": "It moves atoms of the slab by up to about 1.2 Å."}, "known_errors": ["Against 9 binding energies of H, O and small molecules on Ru, Rh and Ir, derived from measurements, the mean absolute error was 0.33 eV (29% of the mean size) in rev-vdW-DF2, 0.49 (43%) in r²SCAN+rVV10, 0.33 (29%) in optB88-vdW and 0.29 (25%) in RPBE. In rev-vdW-DF2, all of them were too strong. RPBE's error is mostly that of NH₃ and two alkanes, which it binds too weakly or not at all. In rev-vdW-DF2, 7 differences between them of over 0.2 eV (0.61 on average) were 25% off, and 100% had the right sign. So rev-vdW-DF2 missed our pass mark (0.2 eV and 25%, with differences under 50% off and 85% right in sign). Trends between faces are barely tested. No measured case had a halogen, a precursor or a large ligand, or was on Mo or a compound.", "That check is of clean faces. Among spectators only two values were checked, water's binding among O on Ru and CO's barrier to burning among O on Rh (with 0.44 of a layer, against the measured 0.5), and the mean absolute error was 0.18 eV (20% of the mean size) in rev-vdW-DF2, 0.33 (37%) in r²SCAN+rVV10, 0.18 (21%) in optB88-vdW and 0.27 (30%) in RPBE. These are too few for a pass.", "A lower arrangement may exist. A fragment that is no step's reactant has seldom had such a start.", "Of 161 random states and tops on covered faces, a search twice as long from another seed found one lower by over 0.1 eV for 29 (18%), by 1.12 eV at most, and only a higher one for 25. It found one for 1 of the 2 that had none.", "In 14 random cases with no spin in the narrower cells, VASP's r²SCAN+rVV10 gave the saddles' heights over their two ends within 0.008 eV of this program's on average (1.0% of their mean size), and 0.04 eV at worst."], "search": "The learned potential PET-MAD relaxed 120 starts, and then 64 changes to the lowest. Some were set aside, as one of the slab's atoms left its site (5 starts). Another learned potential relaxed the lowest again. DFT relaxed 5 of the proposed structures.", "reaction": "I(g) → I*", "its_energy_eV": {"covered": {"rev-vdW-DF2": -2.17, "r²SCAN+rVV10": -2.26, "optB88-vdW": -2.19, "RPBE": -1.22, "range": "1.04 eV, 53% of their mean size (0.09 eV without RPBE)", "signs": "agree"}, "clean": {"rev-vdW-DF2": -2.56, "r²SCAN+rVV10": -2.55, "optB88-vdW": -2.55, "RPBE": -2.02}}, "rise_from_the_clean_face_eV": {"rev-vdW-DF2": 0.4, "r²SCAN+rVV10": 0.3, "optB88-vdW": 0.35, "RPBE": 0.81, "range": "0.51 eV, 110% of their mean size (0.10 eV without RPBE)", "signs": "agree"}, "in_rev-vdW-DF2": {"bonded": "I to 2 Mo and 2 Si", "bonded_on_the_clean_face": "I to 1 Mo and 1 Si", "bonds_to_the_slab_Å": {"I1–Mo(s)": [2.78, 2.94], "I1–Si(s)": [3.0, 3.01]}, "bader_charge_e": -0.15, "work_function_eV": {"the_layer_alone": 6.29, "with_it": 6.03}, "wavenumbers_cm-1": "82 112 124", "to_the_nearest_spectators_Å": ["I1–F(l) 2.88", "I1–F(l) 3.07", "I1–F(l) 3.10"], "structure_Å": "I1 0.00 0.00 1.09; Mo(s) -1.77 -0.21 -1.25; Mo(s) 1.25 0.27 -1.38; Si(s) -0.64 -2.52 -0.42; Si(s) -0.17 2.51 -0.54; F(l) 0.92 -2.61 0.31; F(l) -1.71 2.44 0.32; F(l) 0.57 3.04 0.81"}, "notes_on_the_results": {"doubts": ["I*, with the layer, moves an atom of the slab by about 1.19 Å, so it doesn't simply lie on the face as that was cut."]}, "run_times": ["a search for a fragment's layers with the learned potential PET-MAD (104 atoms): 5,550 s on 16 vCPUs (AMD EPYC).", "anneals by molecular dynamics, and relaxations with a learned potential, and not DFT (92 atoms): 136 s on one shared H100.", "relaxations with a learned potential, and not DFT, 2 runs (92 to 93 atoms): 2 s each on one shared H100.", "rev-vdW-DF2 relaxation of a slab in our DFT code, 10 runs (92 to 93 atoms): 71 to 174 s each on 16 vCPUs (AMD EPYC, Intel Xeon).", "rev-vdW-DF2 single point on a slab in our DFT code, with a search for lower electronic states, 3 runs (92 to 93 atoms): 34 to 366 s each on 16 vCPUs (AMD EPYC, Intel Xeon).", "a search for a fragment's poses with the learned potential PET-MAD (73 atoms): 72 s on 16 vCPUs (AMD EPYC).", "a search for a fragment's poses among spectators with the learned potential PET-MAD (93 atoms): 994 s on 16 vCPUs (Intel Xeon).", "r²SCAN+rVV10 single point on a slab in our DFT code, with a search for lower electronic states, 2 runs (92 to 93 atoms): 190 to 704 s each on 16 vCPUs (AMD EPYC, Intel Xeon).", "optB88-vdW single point on a slab in our DFT code, with a search for lower electronic states, 2 runs (92 to 93 atoms): 81 to 87 s each on 16 vCPUs (AMD EPYC, Intel Xeon).", "RPBE single point on a slab in our DFT code, with a search for lower electronic states, 2 runs (92 to 93 atoms): 63 to 101 s each on 16 vCPUs (AMD EPYC, Intel Xeon).", "rev-vdW-DF2 force constants of an adsorbate by finite differences in our DFT code (93 atoms): 260 s on 16 vCPUs (Intel Xeon)."]}